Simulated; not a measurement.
{"formula": "MnCo4Ga5", "space_group": "P4/mmm", "property": "surface energy and work function", "of": {"face": "(0 0 1)", "terminations": ["Mn, with Ga at 1.65 Å beneath it as cut", "Ga, with Co at 1.38 Å, Ga at 2.79 Å, Co at 4.19 Å, Ga at 5.58 Å, Co at 6.98 Å, Ga at 8.38 Å and Co at 9.79 Å beneath it as cut"]}, "method": {"name": "r²SCAN on a slab", "program": "dft", "known_error": "In our r²SCAN tests on four faces of Fe and Ni, work functions were 0.25 to 1.0 eV too low, and Fe's mean surface energy matched measurement; other magnets' are untested."}, "notes": ["The slab was started in the crystal's magnetic order, and no other was tried at the face.", "The surface stress is rough: in our test on one face of a metal, it went from 0.8 to 1.9 N/m with the mesh and the thickness.", "The moments are sizes, for each element's outermost atoms, however deep those lie. Each is within a sphere whose radius is about 0.4 of its atom's shortest bond, so a change in that bond at the face changes the value by that alone.", "The cut breaks 48.0 Mn–Ga (2.63 Å) bonds per nm², for the two new faces together.", "The slab's two sides differ, so its energy and stress are their means, and any pair of numbers is in the order of the terminations.", "The slab is bare and stoichiometric. A learned potential (PET-OMat) chose its cut and starting positions, from which r²SCAN relaxed it, with its middle held. A reconstruction may have been missed, and no other thickness was tried.", "The remaining notes are on the crystal's structure and ground state.", "r²SCAN puts the magnetic metals Cr, Fe and Co too low in energy beside many of their compounds, so one that has been made can seem unstable, most of all where that element is among its competing phases.", "r²SCAN can give a metal moments that are too large, or that the real one lacks, and can choose the wrong order."], "values": {"mean_surface_energy_J_per_m2": 1.59, "work_function_eV": [3.63, 3.99], "mean_tensile_surface_stress_averaged_over_directions_N_per_m": 1.3, "outer_atoms_move_out_from_slab_middle_A": [{"Mn": 0.01}, {"Ga": 0.01}], "moment_within_spheres_of_topmost_atoms_μB": [{"Mn": 3.86, "Co": 0.76}, {"Mn": 3.18, "Co": 0.95}], "their_moment_within_spheres_in_the_crystal_μB": [{"Mn": 3.18, "Co": 0.85}, {"Mn": 3.18, "Co": 0.85}]}, "structure": {"cell": {"a": 2.888, "c": 14.476}, "sites": [["Mn", "1a", 0, 0, 0], ["Co", "2g", 0, 0, 0.2092], ["Co", "2g", 0, 0, 0.4034], ["Ga", "1d", 0.5, 0.5, 0.5], ["Ga", "2h", 0.5, 0.5, 0.1142], ["Ga", "2h", 0.5, 0.5, 0.3069]], "relaxed_in": "r²SCAN", "starting_structure": "a calculated one from the Alexandria database", "slab": {"atoms": 20, "thickness_A": 29.0, "surface_cell": {"a": 2.89, "b": 2.89, "gamma": 90.0}}}, "ground_state": {"method": "r²SCAN", "program": "dft", "energy_above_hull_meV_per_atom": 33, "magnetic_order": "antiferromagnetic"}, "notes_on_the_results": {"notes": ["Another cut of this face gives 1.48 J/m²."]}, "run_times": {"this_property": ["The learned potential PET-OMat, first guess at the structure, which DFT may not use (20 atoms): 11 s on 4 vCPUs (AMD EPYC).", "The learned potential PET-OMat, screening and relaxations of candidate slabs, 3 runs (at most 96 atoms): from 54 s (1 face) to 2.5 min (5 faces) on 16 vCPUs, summing to 5.1 min.", "r²SCAN relaxation in a fixed cell (20 atoms, 169 k-points, spin-polarised, cell with vacuum, 4 steps): 2.5 min on 4 vCPUs (AMD EPYC).", "r²SCAN relaxation in a fixed cell, 4 runs (spin-polarised, cell with vacuum): from 74 s (40 atoms, 91 k-points, 5 steps) to 12 min (80 atoms, 26 k-points, 6 steps) on 16 vCPUs (AMD EPYC), summing to 24 min.", "r²SCAN single point, 4 runs (20 atoms, spin-polarised): from 1.9 min (1,083 k-points) to 6.3 min (874 k-points) on 4 vCPUs, summing to 15 min.", "r²SCAN single point (40 atoms, 190 k-points, spin-polarised, cell with vacuum): 8 s on one H100 GPU.", "r²SCAN single point, 4 runs (spin-polarised): from 2.7 min (40 atoms, 570 k-points) to 10 min (80 atoms, 38 k-points, cell with vacuum) on 16 vCPUs, summing to 21 min.", "Together these used 14 vCPU-hours and 8 s of an H100.", "These runs were for 5 cuts of its faces together."]}}